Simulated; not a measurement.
{"formula": "VRhGe", "space_group": "P4/nmm", "property": "orbital make-up of the electronic states", "method": {"name": "r²SCAN, with Löwdin's projections of the states", "program": "our DFT code", "known_error": "In our tests on 61 crystals, our DFT code and VASP agreed within 0.05 eV on a centre and 1 point on a share nine times in ten, but another choice of orbitals often changes a share by 10 to 60% of itself, and typically moves a centre by 0.1 eV, or by 0.3 for an early metal's d and 0.7 for a metal's p."}, "notes": ["Our DFT code projects the states on free atoms' orbitals, made orthogonal by Löwdin's method, and our own script averages over energy, so counts and shares are approximate.", "A shell's centre is the mean energy of the middle 80% of its filled states, over all its element's atoms, and its marks are the means around their 10% and 90% points. Its count includes its share of the bonds, so a formally empty shell has one too.", "Energies are from the Fermi level, and states are counted down to −12 eV, or −17 for V 3d, Ge 4s and Ge 4p. A shell may have gaps between its marks, so its centre is a mean and needn't be a level. Weight in a distant band can pull a mark far out, and the centre too.", "Densities of states are of both spins, and are converged to about 5%, except beside narrow peaks and in dips. Those at the Fermi level are averaged over about 0.1 eV, so beside a steep edge they take in its tail.", "The rest of the states lies in shells that aren't named, such as most elements' outer s, or in no orbital, as between the atoms. Most metals' empty p shells aren't projected on, so their neighbours' counts and shares take in part of that weight."], "caution": "The crystal's structure or ground state is in some doubt; see the notes after the results.", "structure": {"origin_choice": 2, "cell": {"a": 3.585, "c": 6.613}, "sites": [["V", "2a", 0.75, 0.25, 0], ["Rh", "2c", 0.25, 0.25, 0.3441], ["Ge", "2c", 0.25, 0.25, 0.7105]], "relaxed_in": "r²SCAN", "starting_structure": "a calculated one from the Alexandria database"}, "values": {"filled_shells": {"V 3d": {"electrons_per_atom": 4.0, "centre_eV": -2.12, "lower_mark_eV": -4.6, "upper_mark_eV": -0.6}, "Rh 4d": {"electrons_per_atom": 8.4, "centre_eV": -3.12, "lower_mark_eV": -5.2, "upper_mark_eV": -1.4}, "Ge 4s": {"electrons_per_atom": 1.4, "centre_eV": -10.02, "lower_mark_eV": -11.0, "upper_mark_eV": -6.3}, "Ge 4p": {"electrons_per_atom": 2.9, "centre_eV": -4.3, "lower_mark_eV": -6.1, "upper_mark_eV": -1.5}}, "states_at_the_fermi_level_per_eV_per_atom": 0.3, "mean_states_per_eV_per_atom_in_ranges_from_the_fermi_level": {"−1.5 to 0 eV": 0.59, "−0.3 to 0 eV": 0.39, "0 to 0.3 eV": 0.35, "0 to 1.5 eV": 0.76}, "shares_at_the_fermi_level_percent": {"V 3d": 60, "Rh 4d": 29, "Ge 4p": 8, "Ge 4s": 1, "the rest": 2}, "states_at_the_fermi_level_per_eV_per_atom_of_its_element": {"V 3d": 0.54, "Rh 4d": 0.26, "Ge 4s": 0.005, "Ge 4p": 0.07}}, "ground_state": {"method": "r²SCAN", "program": "our DFT code", "energy_above_hull_meV_per_atom": 36, "magnetic_order": "antiferromagnetic"}, "notes_on_the_results": {"notes": ["Within 1.5 eV of the Fermi level the density of states, per eV and atom and averaged over about 0.1 eV, is highest (1.43) at the lower end of that range. Within 1.5 eV of the Fermi level it is lowest (0.25) at −0.70 eV.", "The remaining notes are on the crystal's structure and ground state.", "The crystal lies 36 meV per atom above another structure of this formula, one built by analogy with a form of TaRhGe, in space group Pnma.", "Only some starts reach its moments, and DFT often gives such a metal moments that the real one lacks, so this one's may not be real."]}, "run_times": {"this_property": ["Our DFT code, r²SCAN single point with density of states (6 atoms, 600 k-points, 3,240-point k-mesh for the density of states, spin-polarised): 44 s on 16 vCPUs (AMD EPYC)."]}}